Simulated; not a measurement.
{"material": "amorphous MgTiO₃ on Si", "family": "amorphous insulators on silicon, germanium and other cubic channels", "design": {"channel": "Si", "host": "Mg", "guest": "Ti", "share": 0.5, "nitrogen": 0}, "what": "one cell of amorphous MgTiO₃", "formula": "Mg23Ti23O69", "method": "Quenched from the melt with the learned potential PET-MAD, which also gave the vibrations, and relaxed with its cell in r²SCAN (our DFT code). The gap with vibrations is from one snapshot, so its difference from the gap at rest is noisy. A gap is at Γ. It passes over one filled level for every 20 anions, and up to as many empty ones that are spread over fewer than ten atoms. The optical permittivity is from r²SCAN in VASP.", "check_against_measurements": {"summary": "This method failed its check, against internal photoemission from one group on 12 channels and photoemission from seven groups on silicon. Between channels, a change in the insulator's conduction edge over the channel's valence edge was 0.68 eV off (root mean square), where 0.5 was allowed and predicting no change gives 0.70. A change of insulator was 0.69 eV off for electrons, against 0.64, and 0.87 for holes, against 0.92. Without silica, both were about twice as far off as predicting no change. Against internal photoemission, the conduction edges of insulators other than silica lay 0.5 eV too low on silicon, on average, and 0.5 eV too high on germanium. Barriers for holes were 0.7 eV too high on average, and Al₂O₃'s and HfO₂'s on silicon 0.9 to 2.3 eV too high. Nine of the alloy channels weren't compared, SiGe among them. The channel's gap, which the barrier for electrons subtracts, is unchecked, as are the density, the permittivity and the bonds.", "properties": {}}, "caveats": ["By our own rule, a cell is partly crystallised if its cations' strongest Bragg peak is over half a perfect crystal's. Glassy ones have 0.15 to 0.4 of it, and some lie between.", "The hybrid's gaps of these glasses can miss those of real films by about 2 eV either way. Silica's is 9.9 eV against a measured 8.9 (Afanas'ev and Stesmans, 2000)."], "quench_ps": 14.4, "partly_crystallised": false, "density_g_cm3": 3.293, "optical_permittivity_zz": 3.833, "gap_ev": {"r2scan": 3.823, "hse06": 5.083, "dielectric_dependent_pbe0": 5.965, "dielectric_dependent_pbe0_with_vibrations": 5.491}, "cations": {"Mg": {"anions_around": 4.87, "median_bond_angstrom": 2.042}, "Ti": {"anions_around": 5.217, "median_bond_angstrom": 1.906}}, "largest_force_left_ev_angstrom": 0.045, "structure_from_learned_potential": {"lattice_angstrom": [[11.216, 0.0, 0.0], [0.0, 11.216, 0.0], [0.0, 0.0, 11.216]], "sites_fractional": [["Ti", 0.6222, 0.1337, 0.1202], ["Mg", 0.7443, 0.2959, 0.8912], ["Mg", 0.0887, 0.6745, 0.8181], ["Mg", 0.9148, 0.6246, 0.5646], ["Ti", 0.645, 0.5039, 0.6543], ["O", 0.3401, 0.2117, 0.4291], ["O", 0.392, 0.7227, 0.8789], ["O", 0.7678, 0.5169, 0.5473], ["Ti", 0.0567, 0.3851, 0.9122], ["Ti", 0.3819, 0.6028, 0.7682], ["O", 0.0976, 0.3381, 0.7634], ["O", 0.9349, 0.6793, 0.3922], ["Mg", 0.6429, 0.8955, 0.9133], ["O", 0.357, 0.999, 0.5232], ["O", 0.8883, 0.2323, 0.5552], ["O", 0.5175, 0.1346, 0.7248], ["O", 0.4709, 0.6516, 0.209], ["O", 0.4268, 0.973, 0.8717], ["O", 0.9147, 0.4247, 0.3856], ["Mg", 0.8293, 0.7007, 0.2618], ["O", 0.1674, 0.6916, 0.3369], ["Ti", 0.0905, 0.9113, 0.6692], ["Mg", 0.9297, 0.7902, 0.0039], ["Mg", 0.0437, 0.8282, 0.3835], ["O", 0.2229, 0.0214, 0.0247], ["O", 0.3067, 0.783, 0.0869], ["Ti", 0.963, 0.274, 0.4207], ["O", 0.0866, 0.5602, 0.519], ["O", 0.5507, 0.3893, 0.5978], ["Mg", 0.2597, 0.8735, 0.9198], ["O", 0.3522, 0.2259, 0.9026], ["Ti", 0.4928, 0.1149, 0.8935], ["Mg", 0.4532, 0.4998, 0.489], ["O", 0.7169, 0.4421, 0.7862], ["O", 0.6708, 0.022, 0.4927], ["O", 0.0062, 0.6073, 0.1719], ["O", 0.5976, 0.5622, 0.3956], ["Ti", 0.7427, 0.4641, 0.3804], ["O", 0.4457, 0.348, 0.1151], ["Ti", 0.9296, 0.1236, 0.6751], ["O", 0.9699, 0.5592, 0.7372], ["Mg", 0.3846, 0.9994, 0.6988], ["O", 0.5694, 0.297, 0.9017], ["Mg", 0.2276, 0.6873, 0.5158], ["Ti", 0.0627, 0.5751, 0.3547], ["O", 0.0841, 0.0584, 0.5765], ["O", 0.1252, 0.8271, 0.5373], ["O", 0.8906, 0.9328, 0.382], ["O", 0.2835, 0.1709, 0.6728], ["Ti", 0.7643, 0.8867, 0.4667], ["Mg", 0.7063, 0.1446, 0.3677], ["O", 0.7498, 0.6719, 0.7702], ["O", 0.7222, 0.2533, 0.0863], ["O", 0.7196, 0.0349, 0.2102], ["O", 0.1426, 0.4261, 0.3204], ["O", 0.4533, 0.123, 0.0734], ["Mg", 0.1777, 0.1863, 0.8166], ["Ti", 0.5186, 0.7061, 0.3591], ["O", 0.1021, 0.7754, 0.9634], ["O", 0.2973, 0.4252, 0.5591], ["O", 0.8641, 0.6254, 0.9807], ["O", 0.7802, 0.5327, 0.2172], ["O", 0.6589, 0.9038, 0.7389], ["O", 0.2338, 0.6276, 0.7039], ["O", 0.4695, 0.5424, 0.0107], ["Ti", 0.4312, 0.0117, 0.3678], ["O", 0.1235, 0.2543, 0.4743], ["O", 0.0337, 0.078, 0.7992], ["Mg", 0.8941, 0.0476, 0.91], ["Ti", 0.4058, 0.4972, 0.1799], ["Mg", 0.1599, 0.6518, 0.0758], ["O", 0.886, 0.4042, 0.9305], ["O", 0.6924, 0.3214, 0.3691], ["O", 0.5361, 0.1319, 0.2924], ["O", 0.8372, 0.8381, 0.1523], ["O", 0.5755, 0.8115, 0.0504], ["O", 0.9283, 0.0742, 0.0779], ["Mg", 0.2188, 0.9164, 0.1683], ["Ti", 0.2511, 0.3552, 0.4217], ["Mg", 0.4238, 0.2936, 0.6803], ["Ti", 0.9103, 0.9784, 0.21], ["O", 0.3035, 0.0075, 0.2861], ["O", 0.259, 0.515, 0.1333], ["O", 0.398, 0.6739, 0.4568], ["Ti", 0.8404, 0.5506, 0.833], ["O", 0.15, 0.2693, 0.9881], ["O", 0.8257, 0.8862, 0.8992], ["O", 0.0567, 0.9131, 0.2272], ["O", 0.2302, 0.9133, 0.7474], ["O", 0.1163, 0.5283, 0.9382], ["O", 0.6404, 0.0639, 0.966], ["O", 0.9007, 0.1701, 0.3096], ["Mg", 0.6751, 0.0653, 0.6706], ["Mg", 0.8855, 0.2296, 0.1452], ["Mg", 0.4168, 0.2528, 0.2664], ["Ti", 0.8042, 0.8279, 0.7359], ["O", 0.391, 0.422, 0.3327], ["O", 0.8085, 0.1616, 0.7892], ["O", 0.2526, 0.2316, 0.1974], ["O", 0.4997, 0.8731, 0.3158], ["O", 0.8069, 0.773, 0.5728], ["O", 0.508, 0.6082, 0.6677], ["O", 0.9822, 0.3709, 0.1269], ["Mg", 0.1539, 0.3686, 0.1549], ["Mg", 0.6508, 0.8727, 0.2002], ["O", 0.9862, 0.8041, 0.7403], ["O", 0.3835, 0.44, 0.8032], ["Mg", 0.1437, 0.4712, 0.6569], ["Ti", 0.8971, 0.5093, 0.1036], ["Ti", 0.4487, 0.3803, 0.9485], ["Ti", 0.2852, 0.163, 0.0559], ["Ti", 0.2332, 0.1194, 0.5301], ["Ti", 0.447, 0.7156, 0.0402], ["O", 0.8586, 0.9857, 0.6403], ["O", 0.6936, 0.7816, 0.3505]]}, "structure_after_r2scan": {"lattice_angstrom": [[10.933, -0.269, 0.145], [-0.269, 11.216, -0.107], [0.145, -0.107, 11.375]], "sites_fractional": [["Ti", 0.6239, 0.124, 0.1296], ["Mg", 0.7468, 0.2945, 0.8569], ["Mg", 0.0905, 0.6767, 0.8163], ["Mg", 0.9159, 0.6358, 0.565], ["Ti", 0.6446, 0.5152, 0.6523], ["O", 0.3491, 0.2203, 0.4335], ["O", 0.393, 0.7149, 0.8849], ["O", 0.7666, 0.5239, 0.5423], ["Ti", 0.0552, 0.3862, 0.9198], ["Ti", 0.3793, 0.6003, 0.7683], ["O", 0.0947, 0.3386, 0.7702], ["O", 0.9361, 0.682, 0.3916], ["Mg", 0.6268, 0.9036, 0.9065], ["O", 0.3764, 0.0055, 0.5328], ["O", 0.9002, 0.2331, 0.5524], ["O", 0.5317, 0.1396, 0.7337], ["O", 0.4697, 0.6519, 0.2081], ["O", 0.4408, 0.971, 0.8758], ["O", 0.9064, 0.4291, 0.38], ["Mg", 0.8347, 0.6981, 0.2599], ["O", 0.1716, 0.6867, 0.3388], ["Ti", 0.0978, 0.9084, 0.6706], ["Mg", 0.9217, 0.7934, 0.9934], ["Mg", 0.0556, 0.831, 0.3811], ["O", 0.2288, 0.0221, 0.0277], ["O", 0.3049, 0.7861, 0.0891], ["Ti", 0.9728, 0.2856, 0.415], ["O", 0.0772, 0.5587, 0.5178], ["O", 0.5447, 0.3976, 0.5969], ["Mg", 0.2624, 0.8753, 0.9234], ["O", 0.3587, 0.2216, 0.8981], ["Ti", 0.5023, 0.1204, 0.9025], ["Mg", 0.4502, 0.5045, 0.493], ["O", 0.7152, 0.4388, 0.7724], ["O", 0.6697, 0.0197, 0.488], ["O", 0.9977, 0.6093, 0.1721], ["O", 0.5945, 0.5625, 0.3928], ["Ti", 0.7363, 0.4615, 0.3811], ["O", 0.4101, 0.3449, 0.1055], ["Ti", 0.9415, 0.1212, 0.6642], ["O", 0.9697, 0.559, 0.7359], ["Mg", 0.3965, 0.9991, 0.705], ["O", 0.5806, 0.302, 0.9191], ["Mg", 0.2265, 0.6819, 0.5174], ["Ti", 0.057, 0.5719, 0.3548], ["O", 0.0929, 0.0502, 0.5762], ["O", 0.1297, 0.8236, 0.5377], ["O", 0.8987, 0.9352, 0.3779], ["O", 0.2904, 0.175, 0.6728], ["Ti", 0.7687, 0.8896, 0.4658], ["Mg", 0.7097, 0.145, 0.3665], ["O", 0.7448, 0.665, 0.7647], ["O", 0.7124, 0.2552, 0.1284], ["O", 0.7257, 0.0292, 0.2155], ["O", 0.1221, 0.4061, 0.3286], ["O", 0.4544, 0.1264, 0.0764], ["Mg", 0.1825, 0.1934, 0.8158], ["Ti", 0.5208, 0.7043, 0.358], ["O", 0.0993, 0.7763, 0.9595], ["O", 0.2853, 0.4388, 0.5525], ["O", 0.8569, 0.6234, 0.9794], ["O", 0.771, 0.5286, 0.2146], ["O", 0.6506, 0.9012, 0.7333], ["O", 0.2309, 0.6257, 0.7047], ["O", 0.4708, 0.5411, 0.0169], ["Ti", 0.439, 0.0035, 0.3747], ["O", 0.1277, 0.2445, 0.479], ["O", 0.0371, 0.0762, 0.7936], ["Mg", 0.889, 0.0507, 0.9057], ["Ti", 0.3942, 0.4978, 0.1782], ["Mg", 0.153, 0.6572, 0.0748], ["O", 0.8783, 0.4031, 0.9243], ["O", 0.6809, 0.3176, 0.3827], ["O", 0.5339, 0.1267, 0.2926], ["O", 0.8395, 0.8338, 0.1492], ["O", 0.5762, 0.8171, 0.0491], ["O", 0.93, 0.0732, 0.0751], ["Mg", 0.2324, 0.9263, 0.173], ["Ti", 0.2485, 0.3535, 0.4233], ["Mg", 0.4385, 0.288, 0.6913], ["Ti", 0.9175, 0.9754, 0.2055], ["O", 0.2951, 0.0008, 0.3152], ["O", 0.2431, 0.52, 0.1434], ["O", 0.3993, 0.6767, 0.4604], ["Ti", 0.8367, 0.5486, 0.8312], ["O", 0.1554, 0.2744, 0.9898], ["O", 0.8178, 0.8862, 0.8921], ["O", 0.0631, 0.9097, 0.2219], ["O", 0.2373, 0.9095, 0.7512], ["O", 0.116, 0.533, 0.9367], ["O", 0.6533, 0.0725, 0.9675], ["O", 0.9086, 0.1788, 0.3092], ["Mg", 0.6812, 0.0628, 0.6655], ["Mg", 0.8849, 0.2269, 0.147], ["Mg", 0.4137, 0.247, 0.2651], ["Ti", 0.7956, 0.8261, 0.7312], ["O", 0.3861, 0.4219, 0.3257], ["O", 0.8141, 0.1571, 0.7788], ["O", 0.2399, 0.2179, 0.2038], ["O", 0.5004, 0.8697, 0.3099], ["O", 0.8009, 0.7737, 0.57], ["O", 0.5047, 0.6159, 0.6643], ["O", 0.9796, 0.3731, 0.1119], ["Mg", 0.1489, 0.3606, 0.1611], ["Mg", 0.657, 0.8661, 0.1986], ["O", 0.9829, 0.8012, 0.7356], ["O", 0.3911, 0.439, 0.805], ["Mg", 0.1282, 0.4712, 0.6566], ["Ti", 0.8874, 0.5091, 0.0993], ["Ti", 0.4507, 0.3833, 0.9493], ["Ti", 0.2826, 0.1709, 0.0563], ["Ti", 0.2472, 0.1189, 0.5299], ["Ti", 0.4458, 0.7154, 0.0442], ["O", 0.8566, 0.9848, 0.6302], ["O", 0.6965, 0.7813, 0.3492]]}, "run_times": ["r²SCAN and HSE06 on the channel's crystal in our DFT code (8 atoms): 26 s on 16 vCPUs (Intel Xeon).", "melt, quench and vibrations of the glass with PET-MAD, 6 runs (115 atoms): 2,374 to 3,459 s each on 4 vCPUs (AMD EPYC).", "r²SCAN relaxation of the glass in our DFT code, 6 runs (115 atoms): 113 to 442 s each on 16 vCPUs (AMD EPYC, Intel Xeon).", "levels of the glass in our DFT code, once with HSE06 and twice with dielectric-dependent PBE0, 6 runs (115 atoms): 313 to 863 s each on 16 vCPUs (AMD EPYC, Intel Xeon).", "melt and quench of the insulator on the channel with PET-MAD, 10 runs (229 atoms): 734 to 1,355 s each on 16 vCPUs (AMD EPYC, Intel Xeon).", "r²SCAN relaxation of the stack in our DFT code, 10 runs (229 atoms): 130 to 315 s each on 16 vCPUs (AMD EPYC, Intel Xeon)."]}